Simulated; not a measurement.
{"material": "monolayer arsenene on ZrSiS", "family": "contacts to monolayer semiconductors", "design": {"channel": "arsenene", "contact": "ZrSiS", "face": null}, "system": "monolayer arsenene on ZrSiS", "channel": "arsenene", "contact": "ZrSiS", "contact_structure": "ZrSiS type", "contact_face": "(001)", "method": "One unstrained sheet on a slab of the contact, relaxed in r²SCAN+rVV10 by our DFT code, with 0.1 eV of Gaussian smearing, from a structure that the learned potential PET-MAD had chosen and relaxed. The free sheet's HSE06 band edges, with spin–orbit shifts from r²SCAN in VASP, are placed by the electrostatic potential at the sheet's innermost atoms. The values are the cells' weighted mean.", "check_against_measurements": {"summary": "Against published spectra of 18 monolayers on clean conductors (such as those of Bruix et al.), hole barriers were 0.20 eV off (root mean square, and 0.64 at worst), and the change from one channel to another 0.13 eV off, while three monolayer transistors' electron barriers (Xing et al. and Liu et al.) were 0.16 to 0.63 eV under the calculated ones. The change from one contact to another is much less sure: in those spectra it was 0.23 eV off, no better than predicting no change (0.20), and in devices, mostly of thicker flakes that were calculated as one sheet, it was 0.34 eV off against 0.42, a gain that rests on one laboratory's series, with only 5 of 14 large calculated changes measured at half their size or more. One more measured contact gave no result, as its relaxation didn't settle. A later comparison, with one spectrum each of MoSSe, WSSe, PtTe₂, phosphorene, arsenene and PbI₂ (such as that of Sakano et al.), was worse: their hole barriers were 0.38 eV off (0.73 for phosphorene), and a change of channel 0.41 eV, against 0.73 for predicting none. Beyond those, only the dichalcogenides of Mo and W, PtSe₂, InSe and GaSe were compared. The other properties, the metallic compounds and most of the other contacts weren't.", "properties": {"electron barrier": {"bar": "missed, with an error of 0.23 eV in a change of contact in spectra, against 0.20 for predicting no change, though it met the bar in devices and, over all the spectra, for a change of channel", "least_change_taken_as_resolved": "0.45 eV"}, "hole barrier": {"bar": "missed, with an error of 0.23 eV in a change of contact in spectra, against 0.20 for predicting no change, though it met the bar in devices and, over all the spectra, for a change of channel", "least_change_taken_as_resolved": "0.45 eV"}}, "failed": {"a barrier's change between two contacts, against spectra": "an error in a change of 0.23 eV, against a bar of 0.40 and 0.20 for predicting no change, though it beat that against devices"}}, "limits": "This is an ideal, clean and static contact to an undoped sheet, unlike a metal that is evaporated straight onto one. The free sheet's edges are moved rigidly, which leaves out the contact's screening of the gap and the mixing of their states. Barriers read from transistors can be far lower. Only pure Fe, Co and Ni have spin, and no charge density wave is looked for, though a contact's free top layer can relax into one. The sheet can shift one thin slab's work function by up to about 0.3 eV.", "definitions": "The electron barrier is the sheet's conduction edge less the Fermi level, and the hole barrier the Fermi level less its valence edge. The spacing is between the two facing planes of atoms. The work of separation parts the two without letting either relax.", "free_sheet": {"structure": "buckled honeycomb", "lattice_A": [3.559, 3.559], "ionisation_energy_eV": 5.683, "electron_affinity_eV": 3.578}, "values": {"electron_barrier_eV": 1.243, "hole_barrier_eV": 0.862, "work_function_of_slab_underside_eV": 4.815, "vacuum_level_change_on_adding_sheet_eV": 0.026, "rigid_work_of_separation_J_per_m2": 0.262, "spacing_between_outer_planes_A": 3.337}, "cells": [{"contact_thickness": "2 layers", "contact_strains": [0.0039, -0.0064], "area_A2": 87.78, "weight": 1, "values": {"electron_barrier_eV": 1.243, "hole_barrier_eV": 0.862, "work_function_of_slab_underside_eV": 4.815, "vacuum_level_change_on_adding_sheet_eV": 0.026, "rigid_work_of_separation_J_per_m2": 0.262, "spacing_between_outer_planes_A": 3.337}, "largest_force_eV_per_A": 0.007, "structure_from_learned_potential": {"cell_A": [[3.559, 0.0, 0.0], [0.0, 24.66, 0.0], [0.0, 0.0, 33.722]], "symbols": ["As", "As", "As", "As", "As", "As", "As", "As", "As", "As", "As", "As", "As", "As", "As", "As", "S", "S", "S", "S", "S", "S", "S", "Zr", "Zr", "Zr", "Zr", "Zr", "Zr", "Zr", "Si", "Si", "Si", "Si", "Si", "Si", "Si", "Si", "Si", "Si", "Si", "Si", "Si", "Si", "Zr", "Zr", "Zr", "Zr", "Zr", "Zr", "Zr", "S", "S", "S", "S", "S", "S", "S", "S", "S", "S", "S", "S", "S", "S", "Zr", "Zr", "Zr", "Zr", "Zr", "Zr", "Zr", "Si", "Si", "Si", "Si", "Si", "Si", "Si", "Si", "Si", "Si", "Si", "Si", "Si", "Si", "Zr", "Zr", "Zr", "Zr", "Zr", "Zr", "Zr", "S", "S", "S", "S", "S", "S", "S"], "positions_A": [[2.69, 6.582, 25.212], [4.472, 7.725, 26.489], [4.49, 9.617, 24.891], [6.261, 10.791, 26.147], [2.656, 12.719, 24.587], [4.445, 13.86, 25.879], [4.517, 15.889, 24.445], [6.284, 16.935, 25.815], [2.644, 19.074, 24.552], [4.432, 20.011, 25.998], [4.494, 22.198, 24.83], [6.268, 23.074, 26.313], [2.686, 25.259, 25.16], [4.468, 26.152, 26.631], [4.482, 28.257, 25.348], [6.259, 29.284, 26.722], [-0.001, 21.127, 21.4], [0.002, 17.612, 21.383], [0.002, 14.094, 21.384], [-0.004, 10.574, 21.403], [0.005, 7.049, 21.411], [-0.005, 3.52, 21.417], [0.005, -0.011, 21.412], [1.781, 19.376, 20.426], [1.782, 15.853, 20.426], [1.78, 12.329, 20.428], [1.782, 8.808, 20.434], [1.781, 5.284, 20.436], [1.781, 1.76, 20.438], [1.782, 22.896, 20.434], [-0.001, 19.376, 18.264], [-0.0, 15.852, 18.263], [-0.001, 12.329, 18.265], [-0.0, 8.806, 18.269], [-0.001, 5.283, 18.271], [-0.0, 1.761, 18.272], [0.0, 22.899, 18.268], [1.779, 21.137, 18.264], [1.779, 17.614, 18.261], [1.778, 14.09, 18.262], [1.778, 10.567, 18.264], [1.779, 7.044, 18.267], [1.778, 3.521, 18.268], [1.779, -0.0, 18.267], [0.0, 21.138, 16.093], [0.0, 17.614, 16.093], [0.0, 14.092, 16.093], [0.0, 10.569, 16.093], [0.0, 7.046, 16.093], [0.0, 3.523, 16.093], [0.0, 0.0, 16.093], [1.78, 19.376, 15.2], [1.78, 15.853, 15.2], [1.78, 12.33, 15.2], [1.78, 8.807, 15.2], [1.78, 5.284, 15.2], [1.78, 1.762, 15.2], [1.78, 22.899, 15.2], [0.0, 21.138, 13.206], [0.0, 17.614, 13.206], [0.0, 14.092, 13.206], [0.0, 10.569, 13.206], [0.0, 7.046, 13.206], [0.0, 3.523, 13.206], [0.0, 0.0, 13.206], [1.78, 19.376, 12.313], [1.78, 15.853, 12.313], [1.78, 12.33, 12.313], [1.78, 8.807, 12.313], [1.78, 5.284, 12.313], [1.78, 1.762, 12.313], [1.78, 22.899, 12.313], [0.0, 19.376, 10.137], [0.0, 15.853, 10.137], [0.0, 12.33, 10.137], [0.0, 8.807, 10.137], [0.0, 5.284, 10.137], [0.0, 1.762, 10.137], [0.0, 22.899, 10.137], [1.78, 21.138, 10.137], [1.78, 17.614, 10.137], [1.78, 14.092, 10.137], [1.78, 10.569, 10.137], [1.78, 7.046, 10.137], [1.78, 3.523, 10.137], [1.78, 0.0, 10.137], [0.0, 21.138, 7.965], [0.0, 17.614, 7.965], [0.0, 14.092, 7.965], [0.0, 10.569, 7.965], [0.0, 7.046, 7.965], [0.0, 3.523, 7.965], [0.0, 0.0, 7.965], [1.78, 19.376, 7.0], [1.78, 15.853, 7.0], [1.78, 12.33, 7.0], [1.78, 8.807, 7.0], [1.78, 5.284, 7.0], [1.78, 1.762, 7.0], [1.78, 22.899, 7.0]]}, "structure_after_dft": {"cell_A": [[3.559, 0.0, 0.0], [0.0, 24.66, 0.0], [0.0, 0.0, 33.722]], "symbols": ["As", "As", "As", "As", "As", "As", "As", "As", "As", "As", "As", "As", "As", "As", "As", "As", "S", "S", "S", "S", "S", "S", "S", "Zr", "Zr", "Zr", "Zr", "Zr", "Zr", "Zr", "Si", "Si", "Si", "Si", "Si", "Si", "Si", "Si", "Si", "Si", "Si", "Si", "Si", "Si", "Zr", "Zr", "Zr", "Zr", "Zr", "Zr", "Zr", "S", "S", "S", "S", "S", "S", "S", "S", "S", "S", "S", "S", "S", "S", "Zr", "Zr", "Zr", "Zr", "Zr", "Zr", "Zr", "Si", "Si", "Si", "Si", "Si", "Si", "Si", "Si", "Si", "Si", "Si", "Si", "Si", "Si", "Zr", "Zr", "Zr", "Zr", "Zr", "Zr", "Zr", "S", "S", "S", "S", "S", "S", "S"], "positions_A": [[2.675, 6.596, 25.094], [4.457, 7.723, 26.385], [4.495, 9.621, 24.801], [6.272, 10.797, 26.051], [2.65, 12.708, 24.474], [4.436, 13.861, 25.748], [4.538, 15.883, 24.307], [6.312, 16.933, 25.668], [2.635, 19.073, 24.413], [4.417, 19.998, 25.861], [4.501, 22.194, 24.716], [6.28, 23.058, 26.2], [2.67, 25.239, 25.039], [4.45, 26.152, 26.49], [4.483, 28.25, 25.19], [6.262, 29.274, 26.564], [-0.004, 21.132, 21.414], [0.0, 17.613, 21.393], [0.002, 14.093, 21.395], [-0.008, 10.574, 21.416], [0.009, 7.051, 21.431], [-0.008, 3.522, 21.436], [0.007, -0.006, 21.431], [1.776, 19.378, 20.443], [1.783, 15.854, 20.442], [1.776, 12.33, 20.444], [1.781, 8.808, 20.451], [1.78, 5.285, 20.455], [1.779, 1.761, 20.455], [1.782, 22.899, 20.449], [-0.0, 19.377, 18.284], [0.0, 15.853, 18.283], [-0.001, 12.329, 18.285], [0.0, 8.807, 18.289], [0.0, 5.284, 18.292], [-0.0, 1.762, 18.292], [0.0, 22.9, 18.288], [1.78, 21.138, 18.279], [1.78, 17.615, 18.276], [1.78, 14.091, 18.277], [1.779, 10.568, 18.28], [1.78, 7.046, 18.284], [1.779, 3.523, 18.285], [1.78, 0.0, 18.283], [0.0, 21.138, 16.095], [0.0, 17.614, 16.095], [0.0, 14.092, 16.095], [0.0, 10.569, 16.095], [0.0, 7.046, 16.095], [0.0, 3.523, 16.095], [0.0, 0.0, 16.095], [1.78, 19.376, 15.218], [1.78, 15.853, 15.218], [1.78, 12.33, 15.218], [1.78, 8.807, 15.218], [1.78, 5.284, 15.218], [1.78, 1.762, 15.218], [1.78, 22.899, 15.218], [0.0, 21.138, 13.241], [0.0, 17.614, 13.241], [0.0, 14.092, 13.241], [0.0, 10.569, 13.241], [0.0, 7.046, 13.241], [0.0, 3.523, 13.241], [0.0, 0.0, 13.241], [1.78, 19.376, 12.364], [1.78, 15.853, 12.364], [1.78, 12.33, 12.364], [1.78, 8.807, 12.364], [1.78, 5.284, 12.364], [1.78, 1.762, 12.364], [1.78, 22.899, 12.364], [0.0, 19.376, 10.175], [0.0, 15.853, 10.175], [0.0, 12.33, 10.175], [0.0, 8.807, 10.175], [0.0, 5.284, 10.175], [0.0, 1.762, 10.175], [0.0, 22.899, 10.175], [1.78, 21.138, 10.175], [1.78, 17.614, 10.175], [1.78, 14.092, 10.175], [1.78, 10.569, 10.175], [1.78, 7.046, 10.175], [1.78, 3.523, 10.175], [1.78, 0.0, 10.175], [0.0, 21.138, 8.01], [0.0, 17.614, 8.01], [0.0, 14.092, 8.01], [0.0, 10.569, 8.01], [0.0, 7.046, 8.01], [0.0, 3.523, 8.01], [0.0, 0.0, 8.01], [1.78, 19.376, 7.032], [1.78, 15.853, 7.032], [1.78, 12.33, 7.032], [1.78, 8.807, 7.032], [1.78, 5.284, 7.032], [1.78, 1.762, 7.032], [1.78, 22.899, 7.032]]}}], "notes_on_the_results": {"notes": ["the atoms of the sheet's lowest plane lie from 2.89 to 3.77 Å over the contact's top plane, and the barriers are means over places that differ by up to 0.11 eV"]}, "run_times": ["starting structure from the learned potential PET-MAD (100 atoms): 84 s on 16 vCPUs (AMD EPYC).", "r²SCAN+rVV10 relaxation in our DFT code (100 atoms): 1,252 s on 60 vCPUs (Intel Xeon).", "r²SCAN+rVV10 single point in our DFT code (100 atoms): 175 s on 60 vCPUs (Intel Xeon).", "r²SCAN+rVV10 single points on the whole and its two parts in our DFT code (100 atoms): 304 s on 60 vCPUs (AMD EPYC)."]}